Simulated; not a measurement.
{"formula": "SrRhCuSb2", "space_group": "P4/nmm", "property": "Bader charges", "method": {"name": "r²SCAN, with Bader's analysis of the density", "program": "our DFT code", "known_error": "In our tests on over 100 crystals, our DFT code's and VASP's mean charges of an element differed by 0.01 e in the median, and by about 0.3 e at most, in perchlorates, where our DFT code's match a calculation with all the electrons."}, "notes": ["Sites are numbered by element in the order of the structure's list, and are given only where an element's atoms differ by 0.05 e or more.", "A Bader charge is not an oxidation state: in a salt it's usually smaller, and in an alloy it also counts how the atoms share the space.", "Our own script averages the atoms' charges, and gives any maximum of the density on a bond between two like atoms of a non-metal or metalloid to those atoms.", "Electrons between the atoms, as in an electride, count as an atom's unless the density has a maximum there.", "The values leave out spin–orbit coupling."], "structure": {"origin_choice": 2, "cell": {"a": 4.576, "c": 10.684}, "sites": [["Sr", "2c", 0.25, 0.25, 0.2422], ["Rh", "2c", 0.25, 0.25, 0.6199], ["Cu", "2a", 0.75, 0.25, 0], ["Sb", "2b", 0.75, 0.25, 0.5], ["Sb", "2c", 0.25, 0.25, 0.8671]], "relaxed_in": "r²SCAN", "starting_structure": "a calculated one from the Open Quantum Materials Database"}, "values": {"mean_charges_e": {"Sr": 1.42, "Rh": -0.88, "Cu": -0.09, "Sb": -0.23}, "charges_of_unlike_sites_e": {"Sb1": 0.16, "Sb2": -0.62}, "mean_basin_volumes_Å3": {"Sr": 19.1, "Rh": 22.4, "Cu": 17.0, "Sb": 26.6}}, "ground_state": {"method": "r²SCAN", "program": "our DFT code", "energy_above_hull_meV_per_atom": 47, "magnetic_order": "none"}, "run_times": {"this_property": ["Our DFT code, r²SCAN single point with Bader charges (10 atoms, 384 k-points): 33 s on 4 vCPUs (AMD EPYC)."]}}